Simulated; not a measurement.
{"formula": "TiIrGe", "space_group": "Ima2", "property": "relaxed structure and formation energy", "method": {"name": "r²SCAN", "program": "our DFT code", "known_error": "On alloys and other crystals with few anions or none in our tests, it missed measured formation enthalpies by 0.05 eV per atom and volumes by 1.5% on average. Its competing phases and elements may have used one too. Put on one zero, their energies agreed within 0.13 meV per atom in nine of ten, but about one magnetic run in fifty ended in another state."}, "notes": ["A learned potential took the relaxation's first steps, and DFT finished it. No distortion of lower symmetry was looked for, except any that an order of spins or orbitals brings, so the crystal may be unstable against one.", "The values with spin–orbit coupling rest on a further run, with no atom moved and the spins started along c. All the others leave it out. In our tests on six compounds, our DFT code and VASP differed by 0.01 eV per atom on average in the coupling's effect on the formation energy.", "The hull is built from a list of measured and predicted phases of these elements, in the same method. Most of those were relaxed by a learned potential and then loosely by DFT, which in a few left the potential's cell as it was.", "In our tests the cohesive energies of 22 transition metals missed by 0.4 eV per atom on average, and a compound carries its elements' errors in proportion.", "The states at the Fermi level are averaged over about 0.1 eV.", "A label such as Ti1 counts that element's sites, in the structure's order.", "The formation energy is relative to ω-Ti (lower in r²SCAN than its usual form), fcc Ir and diamond Ge.", "r²SCAN can give a metal moments that are too large, or that the real one lacks, and can choose the wrong order."], "caution": "Some of these results are doubtful; see the notes after them.", "structure": {"cell": {"a": 7.398, "b": 11.243, "c": 6.534}, "sites": [["Ti", "4b", 0.25, 0.0004, 0], ["Ti", "4b", 0.25, 0.1958, 0.3731], ["Ti", "4b", 0.25, 0.7263, 0.8429], ["Ir", "4a", 0, 0, 0.3231], ["Ir", "8c", 0.0464, 0.1239, 0.703], ["Ge", "4b", 0.25, 0.5427, 0.0795], ["Ge", "8c", 0.0033, 0.1676, 0.0746]], "relaxed_in": "r²SCAN", "before_relaxation": {"source": "a calculated one from the Materials Project", "space_group": "Ima2", "cell": {"a": 7.452, "b": 11.003, "c": 6.448}, "sites": [["Ti", "4b", 0.25, 0.0003, 0], ["Ti", "4b", 0.25, 0.1946, 0.3761], ["Ti", "4b", 0.25, 0.7355, 0.8265], ["Ir", "4a", 0, 0, 0.3281], ["Ir", "8c", 0.0486, 0.1213, 0.7079], ["Ge", "4b", 0.25, 0.5477, 0.0739], ["Ge", "8c", 0.0045, 0.1683, 0.0774]]}}, "values": {"formation_energy_eV_per_atom": -0.769, "energy_above_hull_meV_per_atom": 7, "cohesive_energy_eV_per_atom": 6.0, "band_gap_eV": 0.0, "states_at_fermi_level_per_eV_per_atom": 0.67, "unenhanced_sommerfeld_coefficient_mJ_per_K2_per_mol_of_atoms": 1.57, "density_g_per_cm3": 11.47, "volume_Å3_per_atom": 15.1, "magnetic_order": "ferromagnetic", "kind_of_order_is_decided_in_this_method": false, "net_moment_μB_per_formula_unit": 0.5, "formation_energy_with_spin_orbit_eV_per_atom": -0.758, "band_gap_with_spin_orbit_eV": 0.0, "states_at_fermi_level_with_spin_orbit_per_eV_per_atom": 0.68, "dimensions_of_bonding": 3, "is_polar": true, "nearest_neighbours_Å": {"Ir–Ge": 2.49, "Ti–Ge": 2.58}, "neighbours": {"Ti1": "5 Ge (2 at 2.66, 2 at 2.70 and 1 at 2.79 Å), 6 Ir (2 at 2.81, 2 at 2.82 and 2 at 3.24 Å) and 3 Ti (1 at 3.25, 1 at 3.28 and 1 at 3.39 Å)", "Ti2": "5 Ge (2 at 2.69, 2 at 2.72 and 1 at 3.00 Å), 6 Ir (2 at 2.75, 2 at 2.76 and 2 at 2.89 Å) and 4 Ti (1 at 3.28, 2 at 3.49 and 1 at 3.51 Å)", "Ti3": "6 Ge (5 at 2.58 to 2.69 and 1 at 3.12 Å), 4 Ir (2 at 2.91 and 2 at 3.15 Å) and 4 Ti (1 at 3.25, 2 at 3.31 and 1 at 3.39 Å)", "Ir1": "4 Ge (2 at 2.49 and 2 at 2.54 Å), 6 Ti (2 at 2.81, 2 at 2.89 and 2 at 3.15 Å) and 2 Ir at 2.87 Å", "Ir2": "4 Ge (1 at 2.50, 2 at 2.51 and 1 at 2.54 Å), 5 Ti at 2.75 to 3.24 Å and 3 Ir (2 at 2.87 and 1 at 3.01 Å)", "Ge1": "6 Ir (2 at 2.51 and 4 at 2.54 Å) and 4 Ti at 2.58 to 3.12 Å", "Ge2": "3 Ir (1 at 2.49, 1 at 2.50 and 1 at 2.51 Å) and 6 Ti at 2.65 to 2.72 Å"}, "shortest_distances_of_other_pairs_Å": {"Ge–Ge": 3.65}, "lowest_mixture_of_other_formulas": [{"formula": "Ti4Ir7Ge6", "space_group": "Im-3m", "share_of_atoms": 0.498, "formation_energy_eV_per_atom": -0.643, "structure_is_by_analogy": true}, {"formula": "Ti5Ge4", "space_group": "Pnma", "share_of_atoms": 0.297, "formation_energy_eV_per_atom": -0.737, "structure_is_from": "the Materials Project"}, {"formula": "Ti2Ir5Ge", "space_group": "Pbam", "share_of_atoms": 0.205, "formation_energy_eV_per_atom": -0.794, "structure_is_from": "Alexandria"}], "energy_above_that_mixture_meV_per_atom": -67}, "measured": ["Measured on GeIrTi (Pnma): band gap 0 eV (a metal, no gap)."], "notes_on_the_results": {"notes": ["The crystal lies 7 meV per atom above another structure of this formula, one from the Materials Project in space group Pnma. That structure has a formation energy of −0.776 eV per atom and 15.2 Å³ per atom, and is listed with 12 atoms in its primitive cell. On its own mesh of k-points, that structure's gap is zero in r²SCAN. The Materials Project or the COD lists a sample in that space group.", "The magnetic order is undecided, since the lowest states are too close to rank with confidence."]}, "run_times": {"relaxation_and_ground_state": ["Our DFT code, r²SCAN single point, 10 runs: from 26 s (18 atoms, 32 k-points, spin-polarised) to 2.6 min (36 atoms, 64 k-points, spin-polarised, light settings) on 4 vCPUs, summing to 18 min.", "Our DFT code, r²SCAN single point, 5 runs (spin-polarised): from 65 s (36 atoms, 64 k-points, light settings) to 5.9 min (36 atoms, 192 k-points) on 16 vCPUs, summing to 15 min.", "Our DFT code, r²SCAN single point (72 atoms, 32 k-points, spin-polarised, light settings): 6 s on one H100 GPU.", "Our DFT code, r²SCAN relaxation (18 atoms, 144 k-points, spin-polarised, 8 steps): 80 s on 16 vCPUs (AMD EPYC).", "Our DFT code, r²SCAN relaxation, 3 runs (spin-polarised): from 8 s (36 atoms, 75 k-points, 7 steps) to 12 s (72 atoms, 54 k-points, 6 steps) on one H100 GPU, summing to 28 s.", "Our DFT code, r²SCAN single point with band energies (18 atoms, 384 k-points, bands at 141 k-points, spin-polarised): 7.2 min on 4 vCPUs (Intel Xeon Platinum 8488C).", "Our DFT code, r²SCAN single point with density of states (18 atoms, 75 k-points, 600-point k-mesh for the density of states, spin-polarised): 4 s on one H100 GPU.", "Our DFT code, r²SCAN+SOC single point with density of states (18 atoms, 75 k-points, 600-point k-mesh for the density of states): 7.0 min on 16 vCPUs (AMD EPYC).", "Together these used 7.8 vCPU-hours and 38 s of an H100."]}}